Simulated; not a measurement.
{"formula": "Ce3Ag4Ge4", "space_group": "Immm", "property": "electric field gradients and quadrupole couplings", "method": {"name": "r²SCAN", "program": "dft", "known_error": "In our tests on 74 crystals, none a known magnet or with a U, 83 quadrupole couplings lay typically 10% from the measured ones, but small ones can be far off, and in four salts with nearly degenerate d orbitals Fe's Mössbauer splittings were mostly 1.6 to 3 times too large."}, "notes": ["The gradients are for atoms at rest. Vzz is the tensor's principal value of largest size. A coupling is the size of eQVzz/h, for the isotope's tabulated quadrupole moment Q (Stone, IAEA, INDC(NDS)-0833, 2021). A site's number counts its element's sites in the structure's order.", "Spin–orbit coupling is left out, which can move the gradients at and beside Ce. In our tests it moved some heavy elements' by next to nothing, and Bi's in Bi₂Se₃ by over half.", "The gradients are those of the magnetic state, whose order, uneven filling of the orbitals or slight distortion can give a site a gradient or an asymmetry that the structure's symmetry forbids. Where it makes a site's atoms differ, the largest is given. An NQR line leaves out the hyperfine field of that order, which would split it.", "The remaining notes are on the crystal's structure and ground state.", "r²SCAN leaves the 4f electron of trivalent Ce at the Fermi level, which can make an insulator a metal. A partly filled 4f shell has several states in r²SCAN, and a calculation can end in one that is up to 0.1 eV per atom above the lowest.", "r²SCAN can give a metal moments that are too large, or that the real one lacks, and can choose the wrong order."], "caution": "Some of these results are doubtful; see the notes after them.", "structure": {"cell": {"a": 4.482, "b": 7.152, "c": 14.836}, "sites": [["Ce", "2a", 0, 0, 0], ["Ce", "4j", 0.5, 0, 0.3698], ["Ag", "8l", 0, 0.3065, 0.3332], ["Ge", "4h", 0, 0.1785, 0.5], ["Ge", "4i", 0, 0, 0.2166]], "relaxed_in": "r²SCAN", "starting_structure": "a calculated one from the Materials Project"}, "values": {"sites": {"Ce1": {"Vzz_1e21_V_per_m2": null}, "Ce2": {"Vzz_1e21_V_per_m2": null}, "Ag": {"Vzz_1e21_V_per_m2": -3.25, "asymmetry": 0.5}, "Ge1": {"Vzz_1e21_V_per_m2": 8.06, "asymmetry": 0.85, "Vzz_axis": "along b (towards a neighbouring Ge)", "isotope": "73Ge", "quadrupole_coupling_size_MHz": 38.2, "highest_NQR_line_MHz": 5.98}, "Ge2": {"Vzz_1e21_V_per_m2": -8.02, "asymmetry": 0.96, "Vzz_axis": "along c", "isotope": "73Ge", "quadrupole_coupling_size_MHz": 38.0, "highest_NQR_line_MHz": 5.84}}}, "ground_state": {"method": "r²SCAN", "program": "dft", "energy_above_hull_meV_per_atom": 0, "magnetic_order": "antiferromagnetic", "kind_of_order_is_decided_in_this_method": false}, "notes_on_the_results": {"notes": ["In 10²¹ V/m², Vzz comes out as +4.57 (asymmetry 0.64) at Ce1 and +6.64 (asymmetry 0.49) at Ce2. That isn't given as a value, since the f shell may be partly filled, and this calculation can't be relied on for which of its orbitals are filled.", "At Ag, a coarser mesh of k-points may change the gradient by up to a quarter, or by 0.04 × 10²¹ V/m² where it is small.", "Where the asymmetry is near 1, Vzz's sign and axis say little.", "The remaining notes are on the crystal's structure and ground state.", "One compound that might be among its lowest competing phases, Ce₁₁Ag₁₂Ge₁₆ (structure by analogy, space group Immm, with 39 atoms in its primitive cell), went uncalculated, so the energy above the hull may be too low.", "The magnetic order is undecided, since the lowest states are too close to rank with confidence."]}, "run_times": {"this_property": ["r²SCAN single point with electric field gradients, with its SCF unconverged, 2 runs (22 atoms, 448 k-points, spin-polarised): 14 to 26 min each on 32 vCPUs (AMD EPYC).", "r²SCAN single point with electric field gradients, with its SCF unconverged, 4 runs (22 atoms, 192 k-points, spin-polarised): 11 to 23 min each on 16 vCPUs (AMD EPYC), summing to 58 min.", "r²SCAN single point with electric field gradients, 4 runs (22 atoms, spin-polarised): from 23 min (192 k-points) to 5.0 h (448 k-points) on 32 vCPUs, summing to 7.1 h.", "r²SCAN single point, with its SCF unconverged (22 atoms, 216 k-points, spin-polarised): 12 min on 16 vCPUs (AMD EPYC).", "r²SCAN single point (22 atoms, 216 k-points, spin-polarised): 1.9 h on 32 vCPUs (AMD EPYC).", "Together these used 326 vCPU-hours."]}}